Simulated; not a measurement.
{"formula": "Sr2CoTeO6", "space_group": "P2_1/c", "property": "surface energy and band edges", "of": {"face": "(0 1 1)", "termination": "half a plane of Co, with O at 0.95 Å beneath it as cut"}, "method": {"name": "r²SCAN+U (U = 2.3 eV on Co) on a slab", "program": "dft", "known_error": "Magnets with a gap are untested, and on ten faces of other crystals ionisation energies were on average 0.8 eV too low in r²SCAN and 0.4 eV off in HSE06, and up to 1.7 and 1.1 too low. No slab in those tests had a U."}, "notes": ["The slab was started in the crystal's magnetic order, and no other was tried at the face.", "The moments are sizes, for each element's outermost atoms, however deep those lie. Each is within a sphere whose radius is about 0.4 of its atom's shortest bond, so a change in that bond at the face changes the value by that alone.", "The cut leaves half of one plane on each side, and a face that ends in a whole plane can have very different values.", "The cut breaks 21.8 Sr–O (2.55 to 3.15 Å) and 10.9 Co–O (2.10 Å) bonds per nm², for the two new faces together.", "The slab is bare and stoichiometric. A learned potential (PET-OMat) chose its cut and starting positions, from which r²SCAN+U relaxed it, with its middle held. A reconstruction may have been missed.", "The values leave out spin–orbit coupling.", "The remaining notes are on the crystal's structure and ground state.", "In our tests on oxides, the gap in r²SCAN with a U missed measured ones by 0.5 eV on average, and was about as often too wide as too narrow.", "r²SCAN+U can choose the wrong magnetic order, or give one to a crystal that really has none."], "caution": "Some of these results are doubtful; see the notes after them.", "values": {"surface_energy_J_per_m2": 1.12, "ionisation_energy_eV": 4.8, "electron_affinity_eV": 2.32, "gap_at_face_eV": 2.49, "tensile_surface_stress_averaged_over_directions_N_per_m": -0.6, "outer_atoms_move_out_from_slab_middle_A": {"Co": -0.64}, "moment_within_spheres_of_topmost_atoms_μB": {"Co": 2.35}, "their_moment_within_spheres_in_the_crystal_μB": {"Co": 2.61}}, "structure": {"cell": {"a": 5.654, "b": 5.622, "c": 9.744, "beta": 125.37}, "sites": [["Sr", "4e", 0.2533, 0.0151, 0.7503], ["Co", "2a", 0, 0, 0], ["Te", "2d", 0.5, 0, 0.5], ["O", "4e", 0.2047, 0.0064, 0.261], ["O", "4e", 0.269, 0.7174, 0.0293], ["O", "4e", 0.3143, 0.2374, 0.0295]], "relaxed_in": "r²SCAN+U (U = 2.3 eV on Co)", "starting_structure": "a calculated one from the Materials Project", "slab": {"atoms": 200, "thickness_A": 22.9, "surface_cell": {"a": 11.25, "b": 11.26, "gamma": 119.7}}}, "ground_state": {"method": "r²SCAN+U", "program": "dft", "energy_above_hull_meV_per_atom": 0, "magnetic_order": "antiferromagnetic"}, "notes_on_the_results": {"notes": ["A calculation of the band edges in HSE06 failed.", "In the slab's middle, the orbitals that have a U started from the crystal's own filling. Near its faces they went on from a thinner slab's, which had started from that too. The free atoms were slightly shaken. Some or all of the outer Co ions ended in another filling than the crystal's. The outer ions' other fillings weren't searched, and one may lie lower."]}, "run_times": {"this_property": ["The learned potential PET-OMat, first guess at the structure, which DFT may not use (40 atoms): 8 s on 4 vCPUs (AMD EPYC).", "The learned potential PET-OMat, screening and relaxations of candidate slabs, 4 runs: from 99 s (at most 96 atoms, 1 face) to 8.0 min (at most 200 atoms, 8 faces) on 16 vCPUs, summing to 17 min.", "r²SCAN+U relaxation in a fixed cell, 10 runs (spin-polarised): from 94 s (40 atoms, 30 k-points, 5 steps) to 14 min (200 atoms, 4 k-points, cell with vacuum, 6 steps) on 16 vCPUs (AMD EPYC), summing to 68 min.", "r²SCAN+U single point, 13 runs (spin-polarised): from 32 s (40 atoms, 30 k-points) to 15 min (120 atoms, 9 k-points, cell with vacuum) on 16 vCPUs (AMD EPYC), summing to 45 min.", "r²SCAN+U single point with band energies, 3 runs (spin-polarised): from 32 s (40 atoms, 16 k-points, bands at 1 k-point) to 22 min (200 atoms, 4 k-points, bands at 14 k-points, cell with vacuum) on 16 vCPUs (AMD EPYC), summing to 36 min.", "HSE06 single point (40 atoms, 16 k-points, spin-polarised): 3.0 min on 32 vCPUs (Intel Xeon).", "HSE06 single point, with its SCF unconverged, 2 runs (spin-polarised, cell with vacuum): 15 min (80 atoms, 9 k-points) and 1.7 h (120 atoms, 4 k-points) on 32 vCPUs.", "HSE06 single point, out of memory (120 atoms, 4 k-points, spin-polarised, cell with vacuum): 66 s on 16 vCPUs (AMD EPYC).", "HSE06 single point (80 atoms, 9 k-points, spin-polarised, cell with vacuum): 7.8 h on 32 vCPUs (AMD EPYC).", "Together these used 358 vCPU-hours.", "These runs were for 4 cuts of its faces together."]}}